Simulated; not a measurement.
{"formula": "EuPt4B", "space_group": "P6/mmm", "property": "Raman spectrum", "method": {"name": "harmonic modes at Γ, from force constants by displacements in r²SCAN", "program": "The DFT code, with our own scripts for the modes and their symmetries", "known_error": "In our tests on 8 metals, half of 23 measured Raman lines were met within 2.1%, but three were 13 to 15% off; none of those crystals had an imaginary mode at Γ."}, "notes": ["Only a few kinds of bond are examined in naming a mode's motion, so it may also stretch others.", "The lines' areas aren't calculated.", "Scattering by magnons is left out.", "The k-points can move a metal's low modes far: in our tests a denser mesh raised one by half in one metal, and made a large imaginary one real in another.", "The values leave out spin–orbit coupling.", "The remaining notes are on the crystal's structure and ground state.", "r²SCAN puts Eu's filled 4f levels too high, which narrows the gap of a compound of divalent Eu or closes it, and its volume can be 5% too small. It also binds trivalent Eu too weakly, by about 0.6 eV for each Eu atom beyond its usual error, in our test against measurement.", "r²SCAN can choose the wrong magnetic order in a metal."], "caution": "Some of these results are doubtful; see the notes after them.", "structure": {"cell": {"a": 5.49, "c": 7.579}, "sites": [["Eu", "1a", 0, 0, 0], ["Eu", "1b", 0, 0, 0.5], ["Pt", "2c", "1/3", "2/3", 0], ["Pt", "6i", 0.5, 0, 0.301], ["B", "2d", "1/3", "2/3", 0.5]], "relaxed_in": "r²SCAN", "starting_structure": "a measured one from the Crystallography Open Database"}, "values": {"lines_allowed_by_symmetry": 6, "strongest_line_cm-1": null, "strongest_line_percent_of_area": null, "strongest_line_efficiency_1e-9_per_cm_per_sr": null, "total_efficiency_1e-9_per_cm_per_sr": null, "lines": [{"frequency_cm-1": 31, "symmetry": "E2g", "kinetic_energy_and_motion": "Pt 99%"}, {"frequency_cm-1": 63, "symmetry": "E1g", "kinetic_energy_and_motion": "Pt 100%"}, {"frequency_cm-1": 125, "symmetry": "E2g", "kinetic_energy_and_motion": "Pt 99%"}, {"frequency_cm-1": 144, "symmetry": "A1g", "kinetic_energy_and_motion": "Pt 100%"}, {"frequency_cm-1": 154, "symmetry": "E1g", "kinetic_energy_and_motion": "Pt 100%"}, {"frequency_cm-1": 494, "symmetry": "E2g", "kinetic_energy_and_motion": "B 98%; stretches Pt–B"}], "optical_modes_by_where_symmetry_allows_them": {"Raman": "A1g + 2E1g + 3E2g", "infrared": "4A2u + 5E1u", "neither Raman nor infrared": "3B1g + B1u + B2g + B2u + E2u"}}, "ground_state": {"method": "r²SCAN", "program": "dft", "energy_above_hull_meV_per_atom": 0, "magnetic_order": "ferromagnetic", "kind_of_order_is_decided_in_this_method": false}, "notes_on_the_results": {"notes": ["In r²SCAN the crystal has no gap, so any laser would be in resonance.", "Unless it comes from the unevenness of this run's forces, an imaginary frequency means that in r²SCAN the crystal would distort along that vibration. Moving the atoms along the vibration at 680i cm⁻¹ would lower the space group to P-31m.", "The forces are far from proportional to the displacements, so these frequencies are rough.", "An imaginary mode, B2g at 680i cm⁻¹, isn't Raman-active, and so isn't among the lines.", "Its harmonic spectrum, by frozen waves, leaves it unsettled whether any mode is imaginary. The lowest came out at 14i cm⁻¹ at M. r²SCAN can invent an imaginary mode in a magnetic metal: in our test it gave a stable ferromagnet (hcp Co) a large one, in two programs.", "The remaining notes are on the crystal's structure and ground state.", "The magnetic order is undecided, since the lowest states are too close to rank with confidence."]}, "run_times": {"this_property": ["r²SCAN finite-difference Γ-point phonons with their ground state (12 atoms, 567 k-points, spin-polarised): 57 min on 16 vCPUs (AMD EPYC)."]}}